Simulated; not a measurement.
{"formula": "Ce2NiO2Se2", "space_group": "P-4m2", "property": "electric field gradients and quadrupole couplings", "method": {"name": "r²SCAN", "program": "our DFT code", "known_error": "In our tests on 74 crystals, none a known magnet or with a U, 83 quadrupole couplings lay typically 10% from the measured ones, but small ones can be far off, and in four salts with nearly degenerate d orbitals Fe's Mössbauer splittings were mostly 1.6 to 3 times too large."}, "notes": ["The gradients are for atoms at rest. Vzz is the tensor's principal value of largest size. A coupling is the size of eQVzz/h, for the isotope's tabulated quadrupole moment Q (Stone, IAEA, INDC(NDS)-0833, 2021). A site's number counts its element's sites in the structure's order.", "Spin–orbit coupling is left out, which can move the gradients at and beside Ce. In our tests it moved some heavy elements' by next to nothing, and Bi's in Bi₂Se₃ by over half.", "The gradient at Ni is less sure than the known error says. In our repeats of gradients over 0.3 × 10²¹ V/m² that passed our other checks, our DFT code's and VASP's sizes differed by over a quarter at 17 of 48 sites of Ni and 12 of 44 of Ir, against 4% of all others.", "The gradients are those of the magnetic state, whose order, uneven filling of the orbitals or slight distortion can give a site a gradient or an asymmetry that the structure's symmetry forbids. Where it makes a site's atoms differ, the largest is given. An NQR line leaves out the hyperfine field of that order, which would split it.", "The remaining notes are on the crystal's structure and ground state.", "r²SCAN leaves the 4f electron of trivalent Ce at the Fermi level, which can make an insulator a metal. A partly filled 4f shell has several states in r²SCAN, and a calculation can end in one that is up to 0.1 eV per atom above the lowest.", "Without a U, r²SCAN can turn an insulating sulfide or selenide with moments into a metal, as r²SCAN did GaV₄S₈ in our tests, though most such metals had no gap in HSE06 either.", "r²SCAN can give a metal moments that are too large, or that the real one lacks, and can choose the wrong order."], "caution": "Some of these results are doubtful; see the notes after them.", "values": {"sites": {"Ce": {"Vzz_1e21_V_per_m2": null}, "Ni": {"Vzz_1e21_V_per_m2": -0.67, "asymmetry": 0.0, "isotope": "61Ni", "quadrupole_coupling_size_MHz": 2.61, "highest_NQR_line_MHz": 1.3}, "O1": {"Vzz_1e21_V_per_m2": 0.11, "asymmetry": 0.0, "Vzz_axis": "along c", "isotope": "17O", "quadrupole_coupling_size_MHz": 0.065, "highest_NQR_line_MHz": 0.02}, "O2": {"Vzz_1e21_V_per_m2": 0.85, "asymmetry": 0.0, "Vzz_axis": "along c", "isotope": "17O", "quadrupole_coupling_size_MHz": 0.524, "highest_NQR_line_MHz": 0.157}, "Se": {"Vzz_1e21_V_per_m2": 9.32, "asymmetry": 0.97}}}, "structure": {"cell": {"a": 3.979, "c": 7.854}, "sites": [["Ce", "2g", 0, 0.5, 0.3419], ["Ni", "1a", 0, 0, 0], ["O", "1c", 0.5, 0.5, 0.5], ["O", "1d", 0, 0, 0.5], ["Se", "2g", 0, 0.5, 0.8448]], "relaxed_in": "r²SCAN", "starting_structure": "a guess, made by putting other elements into another crystal's structure, and relaxing or resizing it with learned potentials"}, "ground_state": {"method": "r²SCAN", "program": "our DFT code", "energy_above_hull_meV_per_atom": 0, "magnetic_order": "ferrimagnetic", "kind_of_order_is_decided_in_this_method": false}, "notes_on_the_results": {"notes": ["In 10²¹ V/m², Vzz comes out as +5.63 (asymmetry 0.37) at Ce. That isn't given as a value, since the f shell may be partly filled, and this calculation can't be relied on for which of its orbitals are filled.", "By Löwdin's projections, O1's p orbital along the axis of Vzz holds 1.62 electrons, and the two across it 1.61 each on average; O2's p orbital along the axis of Vzz holds 1.62 electrons, and the two across it 1.62 each on average. These counts move charge from anions to cations, so they compare only between sites with like neighbours, and to about 0.03 electron. In our tests an imbalance of under 0.2 electron followed the gradient poorly.", "At Ni and Se, a coarser mesh of k-points may change the gradient by up to a quarter, or by 0.04 × 10²¹ V/m² where it is small.", "Where the asymmetry is near 1, Vzz's sign and axis say little."]}, "run_times": {"this_property": ["Our DFT code, r²SCAN single point with electric field gradients, 2 runs (7 atoms, spin-polarised): 2.5 min (1,536 k-points) and 4.1 min (3,150 k-points) on 16 vCPUs (Intel Xeon).", "Our DFT code, r²SCAN single point (7 atoms, 784 k-points, spin-polarised): 5.4 min on 4 vCPUs (Intel Xeon).", "Together these used 2.1 vCPU-hours."]}}